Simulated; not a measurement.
{"formula": "KYCu2Sb2", "space_group": "P-3m1", "property": "orbital make-up of the electronic states", "method": {"name": "r²SCAN+rVV10, with Löwdin's projections of the states", "program": "our DFT code", "known_error": "In our tests on 61 crystals, our DFT code and VASP agreed within 0.05 eV on a centre and 1 point on a share nine times in ten, but another choice of orbitals often changes a share by 10 to 60% of itself, and typically moves a centre by 0.1 eV, or by 0.3 for an early metal's d and 0.7 for a metal's p."}, "notes": ["Our DFT code projects the states on free atoms' orbitals, made orthogonal by Löwdin's method, and our own script averages over energy, so counts and shares are approximate.", "A shell's centre is the mean energy of the middle 80% of its filled states, over all its element's atoms, and its marks are the means around their 10% and 90% points. Its count includes its share of the bonds, so a formally empty shell has one too.", "Energies are from the Fermi level, and states are counted down to −12 eV, or −17 for K 3p, Y 4d, Sb 5s and Sb 5p. A shell may have gaps between its marks, so its centre is a mean and needn't be a level. Weight in a distant band can pull a mark far out, and the centre too.", "Densities of states are of both spins, and are converged to about 5%, except beside narrow peaks and in dips. Those at the Fermi level are averaged over about 0.1 eV, so beside a steep edge they take in its tail.", "The empty d shell of K isn't projected on, though those of Ca, Sr and Ba are. So the other atoms' figures take in part of that weight, and can read up to about a fifth higher than they would beside one of those three.", "The rest of the states lies in shells that aren't named, such as most elements' outer s, or in no orbital, as between the atoms. Most metals' empty p shells aren't projected on, so their neighbours' counts and shares take in part of that weight.", "The d shell of Y is wide enough to take in part of the neighbours' states, so its weight in the filled states and at the Fermi level can be too high.", "These states are calculated without spin–orbit coupling, which would split Sb 5p."], "values": {"filled_shells": {"K 3p": {"electrons_per_atom": 6.0, "centre_eV": -14.91, "lower_mark_eV": -15.0, "upper_mark_eV": -14.9}, "Y 4d": {"electrons_per_atom": 2.1, "centre_eV": -2.94, "lower_mark_eV": null, "upper_mark_eV": -0.9}, "Cu 3d": {"electrons_per_atom": 9.8, "centre_eV": -3.25, "lower_mark_eV": -4.0, "upper_mark_eV": -2.3}, "Sb 5s": {"electrons_per_atom": 1.6, "centre_eV": -9.79, "lower_mark_eV": -10.4, "upper_mark_eV": -6.3}, "Sb 5p": {"electrons_per_atom": 4.2, "centre_eV": -2.83, "lower_mark_eV": -5.0, "upper_mark_eV": -1.1}}, "states_at_the_fermi_level_per_eV_per_atom": 0.19, "mean_states_per_eV_per_atom_in_ranges_from_the_fermi_level": {"−1.5 to 0 eV": 0.4, "−0.3 to 0 eV": 0.099, "0 to 0.3 eV": 0.21, "0 to 1.5 eV": 0.24}, "shares_at_the_fermi_level_percent": {"Y 4d": 49, "Sb 5p": 28, "Cu 3d": 8, "Sb 5s": 2, "the rest": 13}, "states_at_the_fermi_level_per_eV_per_atom_of_its_element": {"Y 4d": 0.55, "Cu 3d": 0.044, "Sb 5s": 0.009, "Sb 5p": 0.16}}, "structure": {"cell": {"a": 4.397, "c": 9.001}, "sites": [["K", "1a", 0, 0, 0], ["Y", "1b", 0, 0, 0.5], ["Cu", "2d", "1/3", "2/3", 0.308], ["Sb", "2d", "1/3", "2/3", 0.7185]], "relaxed_in": "r²SCAN+rVV10", "starting_structure": "a calculated one from the Alexandria database"}, "ground_state": {"method": "r²SCAN+rVV10", "program": "our DFT code", "energy_above_hull_meV_per_atom": 3, "magnetic_order": "none"}, "repeats": [{"of": "the analysis of the shells", "report": ["Where the record gives no value, any figure that this repeat has for it isn't a value either.", "Our own script projected VASP's r²SCAN+rVV10 states of our DFT code's structure on free atoms' orbitals, made orthogonal by Löwdin's method, so counts and shares are approximate.", "Filled states per atom, of the shells that this analysis covers, with their centre, and in brackets their mean energies around the 10% and the 90% mark: K 3p, 6.0 electrons at −14.94 eV (−15.00 to −14.90); Y 4d, 2.1 electrons at −2.99 eV (−7.97 to −0.93); Cu 3d, 9.8 electrons at −3.26 eV (−4.02 to −2.32); Sb 5s, 1.6 electrons at −9.76 eV (−10.40 to −6.07); Sb 5p, 4.1 electrons at −2.82 eV (−5.03 to −1.06).", "Energies are from the Fermi level, and states are counted down to −12 eV, or −17 for K 3p, Y 4d, Sb 5s and Sb 5p. A shell may have gaps between its marks, and a little weight in a distant band can pull either one far out. The d shell of Y is wide enough to take in part of its neighbours' states, so its count can be too high."]}, {"of": "the analysis of the Fermi level", "report": ["Where the record gives no value, any figure that this repeat has for it isn't a value either.", "Our own script projected VASP's r²SCAN+rVV10 states of our DFT code's structure on free atoms' orbitals, made orthogonal by Löwdin's method, so counts and shares are approximate.", "States at the Fermi level, per eV and per atom of each element: Y 4d 0.529, Cu 3d 0.042, Sb 5s 0.009 and Sb 5p 0.151. So the states there are 49% Y 4d, 8% Cu 3d, 2% Sb 5s, 28% Sb 5p and 14% in other orbitals. The d shell of Y is wide enough to take in part of its neighbours' states, so its share can be too high.", "All the states, of both spins, per eV and atom: 0.181 at the Fermi level. Below it they average 0.098 over 0.3 eV and 0.400 over 1.5 eV, and above it 0.213 and 0.243.", "Within 1.5 eV of the Fermi level, and averaged over about 0.1 eV, that density is highest (1.34) at −1.10 eV, and stays above half of that from −1.28 to −0.98 eV. It is lowest (0.059) at −0.30 eV.", "The empty d shell of K isn't projected on, though those of Ca, Sr and Ba are. So the other atoms' figures take in part of that weight, and can read up to about a fifth higher than they would beside one of those three."]}], "notes_on_the_results": {"notes": ["Part of Y 4d lies far down, among the s bands, which pull its lower mark down to −7.8 eV, so that isn't given as a value.", "Within 1.5 eV of the Fermi level the density of states, per eV and atom and averaged over about 0.1 eV, is highest (1.35) at −1.10 eV. It stays above half of that from −1.28 to −0.98 eV. Within 1.5 eV of the Fermi level it is lowest (0.059) at −0.30 eV."]}, "run_times": {"this_property": ["Our DFT code, r²SCAN+rVV10 single point with density of states (6 atoms, 324 k-points, 2,312-point k-mesh for the density of states): 14 s on 16 vCPUs (Intel Xeon)."]}}